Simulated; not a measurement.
{"formula": "C6H4CdN6O8Pb2", "space_group": "C2/c", "property": "spin–orbit splittings at the band edges", "method": {"name": "r²SCAN with spin–orbit coupling", "program": "dft", "known_error": "In our tests on 11 semiconductors with no atom heavier than tellurium, r²SCAN's split-off energies were typically 5% under the measured ones (in Carrier and Wei, arXiv:cond-mat/0403409), while its gaps are usually too narrow, and its spin splittings have had only one test against measurement (Sakano et al., arXiv:1205.3005)."}, "notes": ["The bands, and so the gap, were made self-consistent with spin–orbit coupling, with no atom moved.", "The crystal has an inversion, which with time reversal keeps every level twofold, so no band's spins are split.", "Coordinates of k are in the reciprocal axes of the conventional cell.", "The remaining notes are on the crystal's structure and ground state.", "The gap in r²SCAN+rVV10 is typically 20 to 30% too narrow, by our tests.", "With spin–orbit coupling a gap in r²SCAN+rVV10 is usually too narrow, so it needn't be nearer the real one than the gap without."], "caution": "The crystal's structure or ground state is in some doubt; see the notes after the results.", "values": {"r²SCAN_gap_without_the_coupling_eV": 4.24, "r²SCAN_gap_with_the_coupling_eV": 4.09, "valence_top_at": "Γ", "conduction_bottom_at": "near k = (0.12, 0.01, −0.25)", "valence_spin_splitting_meV": 0, "valence_spin_splitting_coefficient_α_eV_Å": 0, "conduction_spin_splitting_meV": 0, "conduction_spin_splitting_coefficient_α_eV_Å": 0}, "structure": {"cell": {"a": 15.945, "b": 6.865, "c": 11.97, "beta": 118.97}, "sites": [["Pb", "8f", 0.056, 0.2108, 0.1096], ["Cd", "4e", 0, 0.7608, 0.25], ["C", "8f", 0.1517, 0.4829, 0.9538], ["C", "8f", 0.1781, 0.0166, 0.459], ["C", "8f", 0.228, 0.3699, 0.8421], ["O", "8f", 0.0413, 0.1363, 0.6056], ["O", "8f", 0.08, 0.4993, 0.9696], ["O", "8f", 0.1002, 0.0723, 0.367], ["O", "8f", 0.2247, 0.285, 0.7469], ["N", "8f", 0.1456, 0.3987, 0.8486], ["N", "8f", 0.1845, 0.0751, 0.0616], ["N", "8f", 0.2389, 0.4524, 0.5466], ["H", "8f", 0.1052, 0.1943, 0.6386], ["H", "8f", 0.242, 0.3925, 0.6274]], "relaxed_in": "r²SCAN+rVV10", "starting_structure": "a measured one from the Crystallography Open Database"}, "ground_state": {"method": "r²SCAN+rVV10", "program": "dft", "energy_above_hull_meV_per_atom": 0, "magnetic_order": "none"}, "notes_on_the_results": {"notes": ["Without the coupling, neither edge is a threefold level that lies clear of the other bands, so no split-off energy is given.", "The remaining notes are on the crystal's structure and ground state.", "The ground state's band edges weren't searched for again with spin–orbit coupling, so its gap with that may be too wide."]}, "run_times": {"this_property": ["r²SCAN single point, 2 runs (54 atoms): 8 s (24 k-points) and 20 s (72 k-points) on 16 vCPUs (AMD EPYC).", "r²SCAN single point with band energies, 4 runs (54 atoms, 24 k-points): from 12 s (bands at 10 k-points) to 20 s (bands at 52 k-points) on 16 vCPUs (AMD EPYC), summing to 61 s.", "r²SCAN+SOC single point with band energies (54 atoms, 24 k-points, with a search for the band edges over many further k-points): 43 s on 16 vCPUs (AMD EPYC).", "Together these used 35 vCPU-minutes."]}}